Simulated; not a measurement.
{"material": "amorphous SiO₂/largely crystalline HfO₂ with an oxide layer of 50% Al and 50% Ba", "family": "dipole layers between amorphous silica and largely crystalline hafnia", "design": {"dopant": "Ba", "codopant": "Al", "share": 50}, "added_cations_1e14_per_cm2": {"Al": 3.63, "Ba": 3.63}, "method": "Learned potentials made this structure. NEP89 quenched the two films, and PET-MAD relaxed them, and then, with every mass set to 25 u, melted the middle of the stack at 5000 K, held it at 3200 K for 4.5 ps, cooled it to 1400 K in 9 ps and then to 100 K, and relaxed it. r²SCAN at 500 eV (PAW, Γ point, dipole correction) then relaxed it for up to 12 steps, towards 0.12 eV/Å. Atoms tagged 0 stayed where the potentials put them, and those tagged 2 moved as one body. The undoped stacks' and crystalline oxides' values were calculated beforehand in the DFT code, with the same PAW files. A threshold shift is the vacuum step of a blank, which is the same stack with a layer of HfO₂, less this stack's.", "check_against_measurements": "This method missed its check: for six elements, differences between mean shifts were 0.32 V off, where 0.25 was allowed and predicting no change gives 0.44. That supports a large change's direction, and not its size. The other quantities are unchecked. Measured with Al alone, in other stacks: +40 mV for each 10¹⁴/cm² (Suarez-Segovia et al., IEEE Electron Device Letters), and +0.12 V for 0.56 nm of its oxide (Zheng et al., IEEE Transactions on Electron Devices, 2022). No measured shift was compared for Ba.", "limits": "There is no silicon channel, gate metal or fixed charge, and the layer was put at the interface by hand. The potentials have no explicit long-range electrostatics. PET-MAD's energies favour large dipoles more than r²SCAN's do, so it probably exaggerates differences between layers. The slab's free faces can set its gap. The melt's height is fixed by an assumed volume for each oxide, which the added thickness mostly repeats.", "note": "This is one small glass. Its step scatters from glass to glass by 0.6 to 1.2 V, depending on the layer, so only the mean of many is a prediction. A state's shares are as the DFT code divides it among the atoms, and another division would give other shares.", "zero_of_the_shifts": "The blank only adds HfO₂ to HfO₂, which should shift nothing, yet its vacuum step lies 0.26 ± 0.05 V from that of the stack with no layer, for an unknown cause. So the zero of these shifts is unsure by about that much, and those from the blank were mostly more negative than the measured ones.", "threshold_shift_of_all_cells_V": {"mean": -0.695, "standard_error": 0.081, "cells": 128, "mean_from_the_stack_with_no_layer": -0.43}, "r2SCAN": {"vacuum_step_hafnia_less_silica_eV": -0.262, "slab_gap_eV": 3.478, "highest_filled_state_shares": {"O": 0.94, "Si": 0.06, "Hf": 0.0, "Ba": 0.0, "Al": 0.0}, "lowest_empty_state_shares": {"O": 0.68, "Si": 0.28, "Hf": 0.01, "Ba": 0.03, "Al": 0.0}, "threshold_shift_V": -1.415, "largest_force_left_eV_per_angstrom": 0.097, "dopants": {"Al": {"effective_coordination_number": 4.51, "oxygen_bond_angstrom": 1.829, "share_of_its_oxygens_on_Si": 0.06, "share_of_its_oxygens_on_Hf": 0.94}, "Ba": {"effective_coordination_number": 5.3, "oxygen_bond_angstrom": 2.749, "share_of_its_oxygens_on_Si": 0.64, "share_of_its_oxygens_on_Hf": 0.55}}, "Si_O_Si_bridges": 43, "oxygens_on_one_Si": 10, "O_O_bonds": 0}, "structure_from_the_learned_potentials": {"cell_angstrom": [10.5, 10.5, 29.0], "elements": "O O O O Si O O Si Si Si O O Si O O O O Si Si O O O O O Si Si O Si O O O O O Si Si Si O Si Si Si Si O O O O O O Si O O O O O O O O O O Si Si Si O O Si O O Si O O O Si O O O Hf O O Hf O O O Hf O O Hf O Hf Hf O O O O Hf Hf Hf O O O Hf Hf O O O O O O O Hf Hf Hf Hf O O Hf Hf O O O O Hf O O Hf Hf O Hf O Hf O O O Hf O O O O O O Hf O O O O O O Ba O Ba Ba O Al O O Al O Al O Al O O O Ba", "tags": "010010111110011101101110100110101000000001110010011010100001000001101110212112121222212221121112211222222211111112221111121121121212121222221211111111111111111111", "positions_angstrom": [[6.782, 2.084, 7.311], [7.108, 8.976, 13.516], [2.41, 1.189, 8.108], [6.141, 0.869, 5.071], [10.002, 6.407, 12.001], [6.708, 7.78, 6.34], [2.003, 1.719, 13.525], [10.465, 0.16, 11.082], [9.187, 6.294, 9.047], [6.388, 10.438, 13.312], [1.348, 9.565, 13.986], [4.824, 8.987, 5.192], [7.979, 6.825, 6.758], [4.987, 0.201, 14.081], [10.445, 1.065, 15.119], [10.128, 6.568, 10.307], [10.348, 5.186, 7.993], [2.522, 0.306, 9.51], [6.36, 5.961, 10.462], [9.706, 1.882, 7.714], [1.41, 0.905, 10.518], [6.448, 7.3, 11.356], [7.791, 5.642, 9.689], [5.014, 4.557, 7.508], [5.264, 0.943, 10.859], [10.426, 5.354, 6.378], [1.465, 5.712, 5.926], [1.014, 7.956, 14.184], [2.235, 9.292, 9.063], [2.702, 5.34, 8.204], [10.422, 7.563, 15.32], [10.083, 3.88, 5.821], [7.879, 5.024, 15.003], [9.359, 0.531, 8.548], [7.016, 2.098, 5.698], [4.957, 0.007, 5.799], [5.346, 5.989, 5.25], [6.513, 0.741, 8.168], [1.21, 9.049, 7.832], [5.143, 7.518, 5.859], [9.977, 2.309, 6.167], [5.031, 6.086, 9.502], [10.313, 9.142, 10.975], [2.306, 7.221, 14.922], [9.336, 6.486, 5.882], [7.905, 10.429, 8.187], [3.919, 0.316, 10.271], [2.366, 6.455, 7.076], [0.948, 1.643, 5.832], [6.053, 6.677, 13.874], [6.136, 1.359, 9.584], [7.331, 5.355, 6.947], [8.575, 6.882, 12.65], [8.602, 1.874, 5.358], [3.9, 3.717, 9.883], [1.222, 7.476, 7.622], [6.362, 3.542, 5.298], [3.753, 7.246, 6.722], [2.174, 0.802, 6.512], [0.824, 0.634, 13.867], [5.979, 4.816, 6.228], [10.334, 9.829, 8.107], [5.356, 10.391, 7.397], [4.13, 4.898, 8.824], [1.809, 9.721, 6.484], [0.688, 7.209, 12.77], [4.579, 3.768, 11.426], [3.577, 0.885, 5.692], [9.451, 1.044, 10.081], [5.945, 4.653, 11.377], [7.071, 7.455, 12.883], [8.545, 7.534, 8.077], [7.755, 5.527, 22.102], [8.948, 3.975, 18.853], [2.503, 6.646, 22.399], [6.327, 9.239, 19.386], [9.61, 1.685, 20.288], [9.505, 1.394, 22.4], [9.427, 8.938, 19.085], [7.752, 8.053, 21.91], [5.906, 6.833, 20.271], [4.253, 4.062, 23.499], [4.245, 2.805, 21.916], [6.003, 8.018, 23.862], [2.502, 1.397, 22.4], [3.607, 2.363, 15.681], [6.005, 6.644, 22.394], [4.252, 9.311, 23.497], [2.506, 5.212, 23.929], [10.321, 0.852, 12.558], [1.036, 4.567, 19.46], [0.75, 8.052, 21.913], [4.407, 2.965, 19.891], [1.076, 5.898, 16.085], [5.518, 5.759, 18.572], [6.006, 5.21, 23.922], [0.751, 2.803, 21.918], [7.518, 6.471, 18.237], [5.747, 1.909, 15.269], [6.004, 1.395, 22.399], [9.504, 2.767, 23.87], [2.501, 8.019, 23.868], [6.003, 10.459, 23.925], [2.504, 10.461, 23.926], [4.253, 0.28, 22.107], [7.753, 2.802, 21.915], [0.997, 6.771, 18.184], [7.857, 4.645, 16.936], [7.825, 2.563, 19.724], [0.827, 2.594, 19.661], [2.894, 3.379, 14.085], [4.128, 9.736, 18.19], [2.603, 1.95, 20.307], [0.753, 9.308, 23.497], [7.754, 9.307, 23.496], [9.504, 10.457, 23.927], [1.366, 4.407, 14.756], [2.45, 6.855, 20.289], [2.174, 9.358, 19.796], [7.776, 7.884, 19.686], [6.043, 0.286, 16.479], [7.754, 0.278, 22.108], [3.955, 8.428, 19.686], [5.703, 0.444, 18.409], [9.502, 8.016, 23.865], [0.684, 8.137, 19.756], [9.574, 6.582, 20.183], [7.755, 4.061, 23.495], [6.28, 3.939, 19.169], [9.502, 5.21, 23.924], [10.188, 4.806, 12.107], [0.754, 4.059, 23.502], [3.297, 4.219, 12.271], [6.002, 2.77, 23.867], [3.94, 7.034, 18.211], [0.754, 0.276, 22.107], [0.755, 5.525, 22.108], [2.502, 2.769, 23.872], [9.505, 6.644, 22.395], [4.245, 8.055, 21.913], [5.917, 1.583, 20.284], [4.252, 5.529, 22.108], [5.167, 3.78, 14.282], [3.855, 4.765, 19.402], [6.148, 10.429, 11.707], [8.941, 10.298, 16.614], [4.96, 2.242, 11.769], [9.211, 3.137, 13.875], [4.205, 8.826, 15.75], [1.379, 2.218, 17.837], [10.086, 5.403, 18.82], [4.29, 2.14, 18.1], [9.854, 5.238, 16.968], [2.852, 2.876, 17.19], [7.664, 1.151, 18.421], [6.116, 5.197, 14.794], [7.224, 2.846, 16.273], [2.432, 5.696, 18.829], [5.845, 5.358, 16.585], [2.498, 4.736, 17.181], [7.233, 1.202, 13.923], [0.951, 3.691, 10.239]]}, "structure_after_r2SCAN": {"cell_angstrom": [10.5, 10.5, 29.0], "elements": "O O O O Si O O Si Si Si O O Si O O O O Si Si O O O O O Si Si O Si O O O O O Si Si Si O Si Si Si Si O O O O O O Si O O O O O O O O O O Si Si Si O O Si O O Si O O O Si O O O Hf O O Hf O O O Hf O O Hf O Hf Hf O O O O Hf Hf Hf O O O Hf Hf O O O O O O O Hf Hf Hf Hf O O Hf Hf O O O O Hf O O Hf Hf O Hf O Hf O O O Hf O O O O O O Hf O O O O O O Ba O Ba Ba O Al O O Al O Al O Al O O O Ba", "tags": "010010111110011101101110100110101000000001110010011010100001000001101110212112121222212221121112211222222211111112221111121121121212121222221211111111111111111111", "positions_angstrom": [[6.782, 2.084, 7.311], [7.154, 8.73, 13.512], [2.41, 1.189, 8.108], [6.141, 0.869, 5.071], [10.064, 6.171, 12.036], [6.708, 7.78, 6.34], [2.194, 1.368, 13.52], [10.562, 0.024, 11.043], [9.198, 6.267, 9.057], [6.456, 10.199, 13.3], [1.493, 9.228, 13.999], [4.824, 8.987, 5.192], [7.979, 6.825, 6.758], [5.094, -0.098, 14.137], [10.633, 0.733, 15.132], [10.135, 6.405, 10.344], [10.348, 5.186, 7.993], [2.578, 0.264, 9.489], [6.374, 5.846, 10.46], [9.706, 1.882, 7.714], [1.482, 0.843, 10.518], [6.46, 7.098, 11.46], [7.789, 5.608, 9.647], [5.014, 4.557, 7.508], [5.318, 0.817, 10.866], [10.426, 5.354, 6.378], [1.465, 5.712, 5.926], [1.192, 7.62, 14.233], [2.289, 9.266, 9.013], [2.702, 5.34, 8.204], [10.649, 7.218, 15.412], [10.083, 3.88, 5.821], [8.105, 4.677, 15.034], [9.359, 0.531, 8.548], [7.016, 2.098, 5.698], [4.957, 0.007, 5.799], [5.346, 5.989, 5.25], [6.513, 0.741, 8.168], [1.21, 9.049, 7.832], [5.143, 7.518, 5.859], [9.977, 2.309, 6.167], [5.037, 6.059, 9.525], [10.434, 9.022, 10.776], [2.511, 6.871, 14.903], [9.336, 6.486, 5.882], [7.905, 10.429, 8.187], [3.989, 0.219, 10.21], [2.366, 6.455, 7.076], [0.948, 1.643, 5.832], [6.227, 6.373, 14.006], [6.188, 1.314, 9.613], [7.331, 5.355, 6.947], [8.651, 6.656, 12.686], [8.602, 1.874, 5.358], [3.888, 3.69, 9.864], [1.222, 7.476, 7.622], [6.362, 3.542, 5.298], [3.753, 7.246, 6.722], [2.174, 0.802, 6.512], [1.002, 0.3, 13.872], [5.979, 4.816, 6.228], [10.334, 9.829, 8.107], [5.356, 10.391, 7.397], [4.13, 4.898, 8.824], [1.809, 9.721, 6.484], [0.764, 6.956, 12.796], [4.602, 3.642, 11.396], [3.577, 0.885, 5.692], [9.524, 0.982, 10.1], [5.991, 4.481, 11.287], [7.148, 7.191, 12.952], [8.545, 7.534, 8.077], [8.067, 5.008, 22.15], [9.227, 3.504, 18.858], [2.815, 6.127, 22.446], [6.731, 8.758, 19.373], [9.912, 1.201, 20.326], [9.817, 0.875, 22.448], [9.754, 8.432, 19.155], [8.065, 7.534, 21.958], [6.197, 6.358, 20.314], [4.565, 3.543, 23.546], [4.557, 2.286, 21.963], [6.315, 7.499, 23.909], [2.815, 0.878, 22.448], [3.829, 1.986, 15.701], [6.317, 6.125, 22.441], [4.564, 8.792, 23.544], [2.818, 4.693, 23.976], [10.46, 0.545, 12.583], [1.327, 4.078, 19.49], [1.062, 7.533, 21.96], [4.705, 2.429, 19.928], [1.36, 5.511, 16.126], [5.794, 5.243, 18.66], [6.318, 4.691, 23.97], [1.063, 2.284, 21.965], [7.814, 5.972, 18.3], [5.944, 1.545, 15.368], [6.316, 0.876, 22.446], [9.816, 2.248, 23.918], [2.813, 7.5, 23.916], [6.315, 9.94, 23.973], [2.816, 9.942, 23.974], [4.565, -0.239, 22.154], [8.065, 2.284, 21.962], [1.305, 6.297, 18.218], [8.145, 4.256, 16.968], [8.132, 2.078, 19.758], [1.134, 2.108, 19.72], [3.128, 3.009, 14.093], [4.492, 9.189, 18.228], [2.904, 1.435, 20.35], [1.065, 8.789, 23.545], [8.066, 8.788, 23.543], [9.816, 9.938, 23.975], [1.616, 4.032, 14.781], [2.75, 6.335, 20.339], [2.498, 8.842, 19.84], [8.102, 7.38, 19.744], [6.336, -0.149, 16.476], [8.066, -0.241, 22.156], [4.261, 7.906, 19.74], [6.034, -0.057, 18.421], [9.815, 7.497, 23.912], [1.003, 7.627, 19.823], [9.889, 6.063, 20.228], [8.067, 3.542, 23.543], [6.557, 3.444, 19.277], [9.814, 4.691, 23.972], [10.24, 4.569, 12.092], [1.066, 3.54, 23.549], [3.398, 4.065, 12.346], [6.314, 2.251, 23.914], [4.21, 6.508, 18.276], [1.066, -0.243, 22.155], [1.068, 5.006, 22.156], [2.814, 2.25, 23.92], [9.817, 6.125, 22.443], [4.557, 7.536, 21.96], [6.225, 1.051, 20.311], [4.564, 5.01, 22.155], [5.371, 3.449, 14.339], [4.118, 4.22, 19.428], [6.164, 10.258, 11.697], [9.329, 9.821, 16.724], [4.963, 2.11, 11.754], [9.403, 2.785, 13.918], [4.596, 8.31, 15.746], [1.674, 1.743, 17.889], [10.381, 4.909, 18.845], [4.59, 1.646, 18.103], [10.146, 4.814, 16.982], [3.122, 2.445, 17.234], [7.979, 0.698, 18.426], [6.343, 4.834, 14.866], [7.443, 2.473, 16.315], [2.732, 5.205, 18.858], [6.102, 4.956, 16.657], [2.764, 4.291, 17.201], [7.325, 0.952, 13.877], [0.937, 3.582, 10.168]]}, "run_times": ["melt and quench of 2 cells with the learned potential PET-MAD, 64 runs (162 atoms): 2,515 to 5,271 s each on 4 vCPUs (AMD EPYC, Intel Xeon).", "r²SCAN relaxation, 128 runs (162 atoms): 84 to 915 s each on 16 vCPUs (AMD EPYC, Intel Xeon).", "HSE06 single point, 4 runs (162 atoms): 379 to 1,149 s each on 16 vCPUs (AMD EPYC, Intel Xeon)."]}